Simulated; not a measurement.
{"formula": "Ca5SeS4", "space_group": "C2/m", "property": "point defect", "of": {"defect": "Se vacancy"}, "method": {"name": "DD-RSH-CAM supercell at one k-point, with the atoms held where r²SCAN left them after a search in PBEsol, and corrected for its size", "program": "VASP 6.6.1, with our DFT code for the band gap and the permittivities, and pydefect 0.10.1 for the correction", "known_error": "Seven anion vacancies' levels were 0.2 eV from measured ones on average."}, "notes": ["Charges from +2 to 0 were calculated, in a supercell of 50 atoms whose images lie 10.0 Å apart. There, at one mean-value k-point, away from Γ, VASP relaxed seven defect structures with PBEsol, and then, with r²SCAN, the best at each charge that the defect held. A relaxation stops, often at its first step in the second functional, once it is predicted to gain under 4 meV more in the first or 8 meV in the second, and that gain is counted. One that runs out of steps may have up to 50 meV left. The size correction (after Kumagai and Oba) uses a static permittivity of 10.9 to 11.0 by axis.", "The remaining notes are on the crystal's structure and ground state.", "The gap in r²SCAN is typically 20 to 30% too narrow, by our tests."], "caution": "Some of these results are doubtful; see the notes after them.", "values": {"host_band_gap_eV": 3.99, "stable_charges": [2, 1, 0], "further_charges_may_be_stable": true, "transition_levels": [{"charges": "+2/+1", "above_valence_band_eV": 2.03, "below_conduction_band_eV": 1.97}, {"charges": "+1/0", "above_valence_band_eV": 3.07, "below_conduction_band_eV": 0.93}]}, "structure": {"cell": {"a": 13.471, "b": 4.06, "c": 9.952, "beta": 119.5}, "sites": [["Ca", "2a", 0, 0, 0], ["Ca", "4i", 0.2022, 0, 0.805], ["Ca", "4i", 0.3968, 0, 0.6038], ["Se", "2c", 0, 0, 0.5], ["S", "4i", 0.2004, 0, 0.298], ["S", "4i", 0.4006, 0, 0.0993]], "relaxed_in": "r²SCAN", "starting_structure": "a calculated one from the Alexandria database"}, "ground_state": {"method": "r²SCAN", "program": "our DFT code", "energy_above_hull_meV_per_atom": 6, "magnetic_order": "none"}, "notes_on_the_results": {"notes": ["VASP then ran DD-RSH-CAM on three of the defect's structures and on the perfect cell, with the atoms held. Those are the states that were stable in r²SCAN or might become so, and the hybrid hasn't tested any other charge. The valence-band top is the perfect cell's highest level, moved by r²SCAN's step from its k-point to the true top, and the gap of 4.0 eV is DD-RSH-CAM's by our DFT code. DD-RSH-CAM's share of exact exchange falls from 100% at short range to 21% at long range, which is the inverse of the crystal's electronic permittivity, and is half way between at 0.4 Å.", "As the Fermi level rises through the gap, the defect's charge goes from +2 to +1, then 0. (+2/+1) lies 2.03 eV above the valence-band top and 1.97 eV below the conduction-band bottom. (+1/0) lies 3.07 eV above the valence-band top and 0.93 eV below the conduction-band bottom. No negative state was found to be stable in the gap.", "Counting from the valence-band top, the study from r²SCAN's energies, in HSE06's gap of 3.2 eV, has (+2/+1) at 1.58 eV; (+1/0) at 2.68 eV. That puts (+2/+1) 1.66 eV and (+1/0) 0.56 eV below HSE06's conduction-band bottom.", "At a charge of +2, its 6 nearest Ca (at first 2.92 Å away) move about 0.2 Å outwards. At a charge of +1, with one unpaired electron and 60% of the atoms' spin on six Ca, its 6 nearest Ca (at first 2.92 Å away) move about 0.05 Å outwards. At a charge of 0, its 6 nearest Ca (at first 2.92 Å away) move about 0.1 Å inwards.", "No run was made at a negative charge, since the search stops where PBEsol shows no level of the defect's own for more electrons, so such a state isn't ruled out."]}, "run_times": {"this_property": ["Our DFT code, r²SCAN DFPT permittivity and Born charges with their ground state (10 atoms, 48 k-points, further k-points of its own for the field's response): 15 s on 16 vCPUs (AMD EPYC).", "Our DFT code, RPA@r²SCAN dielectric matrix at one q-point with its ground state (10 atoms, 3 k-points, 988 empty bands, 150 eV screening cutoff): 14 s on 16 vCPUs (AMD EPYC).", "Our DFT code, DD-RSH-CAM single point (10 atoms, 54 k-points): 56 s on 16 vCPUs (AMD EPYC).", "Our DFT code, DD-RSH-CAM's screened stand-in single point with band energies (10 atoms, 54 k-points, bands at 2 k-points): 81 s on 16 vCPUs (AMD EPYC).", "Our DFT code, r²SCAN single point (10 atoms, 48 k-points): 5 s on 4 vCPUs (AMD EPYC).", "Our DFT code, HSE06 single point with band energies (10 atoms, 54 k-points, bands at 2 k-points): 95 s on 16 vCPUs (AMD EPYC).", "Our DFT code, r²SCAN single point with band energies (10 atoms, 108 k-points, bands at 4 k-points): 15 s on 4 vCPUs (AMD EPYC).", "Our DFT code, r²SCAN DFPT Γ-point phonons, permittivity and Born charges with their ground state (10 atoms, 48 k-points, further k-points of its own for the field's response): 38 s on 16 vCPUs (AMD EPYC).", "pydefect, finite-size charge corrections, 8 runs: 2 to 3 s each on 4 vCPUs, summing to 20 s.", "Its runs, timed or not, include those on the perfect crystal, and the semilocal search for the defect's structures."]}}